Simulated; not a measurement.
{"formula": "BaNi2SbAs", "space_group": "P4/nmm", "property": "Bader charges", "method": {"name": "r²SCAN, with Bader's analysis of the density", "program": "our DFT code", "known_error": "In our tests on over 100 crystals, our DFT code's and VASP's mean charges of an element differed by 0.01 e in the median, and by about 0.3 e at most, in perchlorates, where our DFT code's match a calculation with all the electrons."}, "notes": ["Sites are numbered by element in the order of the structure's list, and are given only where an element's atoms differ by 0.05 e or more.", "A Bader charge is not an oxidation state: in a salt it's usually smaller, and in an alloy it also counts how the atoms share the space.", "Our own script averages the atoms' charges, and gives any maximum of the density on a bond between two like atoms of a non-metal or metalloid to those atoms.", "Electrons between the atoms, as in an electride, count as an atom's unless the density has a maximum there.", "The values leave out spin–orbit coupling."], "values": {"mean_charges_e": {"Ba": 1.24, "Ni": -0.14, "Sb": -0.45, "As": -0.52}, "charges_of_unlike_sites_e": {"Ni1": -0.2, "Ni2": -0.07}, "mean_basin_volumes_Å3": {"Ba": 24.1, "Ni": 15.2, "Sb": 27.3, "As": 20.8}}, "structure": {"origin_choice": 2, "cell": {"a": 4.47, "c": 10.268}, "sites": [["Ba", "2c", 0.25, 0.25, 0.2611], ["Ni", "2a", 0.75, 0.25, 0], ["Ni", "2c", 0.25, 0.25, 0.5949], ["Sb", "2c", 0.25, 0.25, 0.8764], ["As", "2b", 0.75, 0.25, 0.5]], "relaxed_in": "r²SCAN", "starting_structure": "a calculated one from the Open Quantum Materials Database"}, "ground_state": {"method": "r²SCAN", "program": "our DFT code", "energy_above_hull_meV_per_atom": 93, "magnetic_order": "none"}, "run_times": {"this_property": ["Our DFT code, r²SCAN single point with Bader charges (10 atoms, 432 k-points): 59 s on 4 vCPUs (Intel Xeon)."]}}